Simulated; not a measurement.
{"formula": "ZrSiSe", "space_group": "P4/nmm", "property": "phonon-limited electrical resistivity", "method": {"name": "Harmonic phonons and their coupling to the electrons by linear response in r²SCAN, without spin–orbit coupling, and then the Boltzmann equation, whose result our own script scales to the converged plasma energy", "program": "dft", "known_error": "In our tests it gave 0.35 to 1.6 times the measured resistivities of 37 compounds, and typically 0.85 times."}, "notes": ["The mesh of phonons stands for a supercell 17 Å wide. The electrons' smearing of 0.4 eV, with which the phonons were calculated, can hide a weak charge-density wave. For the sums over the Fermi surface, the phonons and their coupling were interpolated onto a much denser mesh.", "The resistivity that is given without an axis is the inverse of the conductivity's mean over directions, the mean free path is a mean too, and the plasma energy a root mean square.", "In our tests on 20 superconductors, λ in r²SCAN was typically 1.5 times the value inferred from experiment."], "caution": "Some of these results are doubtful; see the notes after them.", "values": {"resistivity_300K_microohm_cm": 21, "resistivity_by_axis_300K_microohm_cm": {"a": 16, "c": 60}, "resistivity_rise_300K_percent_per_K": 0.4, "resistivity_77K_microohm_cm": 2.1, "resistivity_of_8nm_wire_along_best_of_three_axes_300K_microohm_cm": 96, "current_weighted_mean_free_path_300K_nm": 39, "drude_lifetime_300K_fs": 55, "electronic_thermal_conductivity_by_wiedemann_franz_300K_W_per_m_K": 34, "plasma_energy_eV": 2.0, "plasma_energy_by_axis_eV": {"a": 2.4, "c": 1.2}, "root_mean_square_fermi_speed_1e6_m_per_s": 0.64, "states_of_both_spins_at_fermi_level_per_eV_per_atom": 0.07, "electron_phonon_coupling_lambda": 0.08, "transport_electron_phonon_coupling": 0.08, "phonon_energy_below_which_half_of_the_transport_coupling_lies_meV": 27, "phonon_energy_below_which_half_of_the_resistivity_at_77K_lies_meV": 18}, "structure": {"origin_choice": 2, "cell": {"a": 3.604, "c": 8.681}, "sites": [["Zr", "2c", 0.25, 0.25, 0.2485], ["Si", "2a", 0.75, 0.25, 0], ["Se", "2c", 0.25, 0.25, 0.6301]], "relaxed_in": "r²SCAN", "starting_structure": "a measured one from the Crystallography Open Database"}, "ground_state": {"method": "r²SCAN", "program": "dft", "energy_above_hull_meV_per_atom": 0, "magnetic_order": "none"}, "notes_on_the_results": {"notes": ["The ground state is a semimetal, whose bands overlap by under 0.5 eV, so the values depend strongly on where the functional puts the bands' edges. Two such crystals that we compared with measurements got only about a third of their measured resistivities.", "In μΩ cm, the resistivity is 1207 times the transport coupling, λ_tr, over the square of the plasma energy in eV, times 0.90 for how fully 300 K excites the phonons, and times 0.99 for the rest: the current favours the states that scatter least, and the bands change within kT of the Fermi level. The rise with temperature and the value at 77 K are by Ziman's formula, which at 77 K lay 10 to 80% above the full Boltzmann equation in our tests.", "The wire is a square one along a, the best of three directions at right angles, whose walls scatter every electron diffusely. Wires in other directions may differ: in our two tests on cubic metals, they gave up to 7% more in NiAl, and about twice as much in ReO₃.", "The mean free path isn't scaled to the converged plasma energy, and its convergence with the mesh for the Fermi surface wasn't checked. With an eighth of the points on the mesh for the Fermi surface, the resistivity comes out 19% higher, and changes by up to 22% along single directions, and the wire's differs by 19%. That is usually mostly the coarser mesh's own error, and no error bar. The full mesh's density of states is within 3% of the converged one. There were 3 runs, in which the phonons' mesh, the k-points and the Fermi surface's mesh stood for supercells of the following widths. At 13, 27 and 80 Å, the Fermi surface wasn't well resolved, and λ was 0.076. At 13, 27 and 107 Å, the interpolated phonons lacked their usual correction, and λ was 0.074. The run at 17, 35 and 104 Å gave this result. At q = (0, 0, 0.5) and q = (0.5, 0.5, 0.5) in the reciprocal axes of the cell that is given, where a distortion would double the primitive cell, the phonons are merely interpolated, so an instability there could be missed."]}, "run_times": {"this_property": ["r²SCAN single point (6 atoms, 100 k-points): 6 s on 4 vCPUs (AMD EPYC).", "r²SCAN relaxation (6 atoms, 300 k-points, 6 steps): 14 s on 4 vCPUs (AMD EPYC).", "r²SCAN relaxation (6 atoms, 768 k-points, 7 steps): 13 s on 16 vCPUs (AMD EPYC).", "r²SCAN DFPT electron–phonon coupling with its ground state, Boltzmann resistivity and Eliashberg equations, 2 runs (6 atoms, 128 k-points, 16-point q-mesh): 8.4 min (8,192-point fine k- and q-mesh) and 9.7 min (3,456-point fine k- and q-mesh) on 16 vCPUs (AMD EPYC).", "r²SCAN DFPT electron–phonon coupling with its ground state, Boltzmann resistivity and Eliashberg equations (6 atoms, 288 k-points, 36-point q-mesh, 7,776-point fine k- and q-mesh): 68 min on 60 vCPUs (Intel Xeon).", "Together these used 73 vCPU-hours."]}}